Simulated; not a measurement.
{"material": "amorphous SiO₂/largely crystalline HfO₂ with an oxide layer of 50% Rb and 50% Tb", "family": "dipole layers between amorphous silica and largely crystalline hafnia", "design": {"dopant": "Rb", "codopant": "Tb", "share": 50}, "added_cations_1e14_per_cm2": {"Rb": 3.63, "Tb": 3.63}, "method": "Learned potentials made this structure. NEP89 quenched the two films, and PET-MAD relaxed them, and then, with every mass set to 25 u, melted the middle of the stack at 5000 K, held it at 3200 K for 4.5 ps, cooled it to 1400 K in 9 ps and then to 100 K, and relaxed it. r²SCAN in our DFT code at 500 eV (PAW, Γ point, dipole correction) then relaxed it for up to 12 steps, towards 0.12 eV/Å. Atoms tagged 0 stayed where the potentials put them, and those tagged 2 moved as one body. The undoped stacks' and crystalline oxides' values were calculated beforehand in our DFT code, with the same PAW files. A threshold shift is the vacuum step of a blank, which is the same stack with a layer of HfO₂, less this stack's. The learned potential is poor for open 4f shells, so it melted Y in place of Tb, and only the DFT relaxation tells the two apart. There Tb is trivalent, with its 4f electrons held in the core, so their levels are left out of the gap.", "check_against_measurements": "This method missed its check: for six elements, differences between mean shifts were 0.32 V off, where 0.25 was allowed and predicting no change gives 0.44. That supports a large change's direction, and not its size. The other quantities are unchecked. No measured shift was compared for Rb. No measured shift was compared for Tb.", "limits": "There is no silicon channel, gate metal or fixed charge, and the layer was put at the interface by hand. The potentials have no explicit long-range electrostatics. PET-MAD's energies favour large dipoles more than r²SCAN's do, so it probably exaggerates differences between layers. The slab's free faces can set its gap. The melt's height is fixed by an assumed volume for each oxide, which the added thickness mostly repeats.", "note": "This is one small glass. Its step scatters from glass to glass by 0.6 to 1.2 V, depending on the layer, so only the mean of many is a prediction. A state's shares are as our DFT code divides it among the atoms, and another division would give other shares.", "caution": "Some of these results are doubtful; see the notes after them.", "zero_of_the_shifts": "The blank only adds HfO₂ to HfO₂, which should shift nothing, yet its vacuum step lies 0.26 ± 0.05 V from that of the stack with no layer, for an unknown cause. So the zero of these shifts is unsure by about that much, and those from the blank were mostly more negative than the measured ones.", "threshold_shift_of_all_cells_V": {"mean": -1.155, "standard_error": 0.095, "cells": 125, "mean_from_the_stack_with_no_layer": -0.887}, "r2SCAN": {"vacuum_step_hafnia_less_silica_eV": -0.411, "slab_gap_eV": 4.349, "highest_filled_state_shares": {"Si": 0.0, "O": 0.95, "Hf": 0.05, "Rb": 0.0, "Tb": 0.0}, "lowest_empty_state_shares": {"Si": 0.07, "O": 0.58, "Hf": 0.13, "Rb": 0.14, "Tb": 0.08}, "threshold_shift_V": -1.068, "largest_force_left_eV_per_angstrom": 0.132, "dopants": {"Rb": {"effective_coordination_number": 6.24, "oxygen_bond_angstrom": 3.001, "share_of_its_oxygens_on_Si": 0.67, "share_of_its_oxygens_on_Hf": 0.52}, "Tb": {"effective_coordination_number": 5.23, "oxygen_bond_angstrom": 2.261, "share_of_its_oxygens_on_Si": 0.39, "share_of_its_oxygens_on_Hf": 0.67}}, "Si_O_Si_bridges": 42, "oxygens_on_one_Si": 12, "O_O_bonds": 0}, "structure_from_the_learned_potentials": {"cell_angstrom": [10.5, 10.5, 29.0], "elements": "Si O Si O O O O O O Si O O Si O O O Si O O O Si O O O Si O O O O O Si O Si Si Si Si Si Si O O O O O Si Si O O O Si O O Si O Si Si O O Si O Si O O O O Si O O O O O Si O O Hf O O O O O O O O Hf Hf O Hf O O Hf O O O O O O O O O Hf Hf Hf Hf Hf Hf Hf O Hf O O O O O Hf Hf Hf Hf O O O Hf O O O Hf O O O Hf O O O O O Hf Hf O O O O Hf O Hf O O Rb Tb Rb O O Rb O O Tb O Tb O Rb O O Tb", "tags": "0010100110000100011111110000010100001110001101101101011001100100011011102112212211121121212121122212121112211112112122112222112222121221121212211111111111111111", "positions_angstrom": [[4.132, 8.754, 5.795], [2.688, 8.373, 5.094], [0.812, 7.154, 11.465], [7.721, 10.191, 6.156], [9.809, 6.546, 11.503], [3.812, 10.216, 6.403], [1.936, 1.716, 5.914], [4.987, 1.307, 9.587], [5.425, 9.314, 11.254], [5.612, 3.394, 6.507], [0.353, 2.418, 8.004], [10.269, 0.332, 6.51], [8.254, 7.881, 8.331], [9.569, 2.963, 10.195], [8.756, 3.938, 7.766], [3.432, 5.638, 8.214], [9.342, 2.672, 8.597], [3.131, 8.531, 11.768], [1.798, 10.294, 12.978], [7.23, 2.514, 10.131], [4.407, 8.087, 10.852], [5.077, 3.599, 10.847], [8.31, 2.976, 12.63], [1.58, 6.521, 10.108], [0.407, 1.832, 6.465], [3.043, 1.366, 8.183], [9.001, 9.326, 8.314], [4.945, 4.82, 6.084], [0.233, 7.231, 5.415], [1.435, 6.977, 12.932], [9.237, 6.753, 5.853], [3.739, 7.899, 9.398], [8.638, 3.799, 6.139], [2.546, 6.866, 8.838], [3.883, 5.871, 6.658], [1.753, 7.31, 5.941], [4.364, 2.64, 11.992], [8.207, 3.402, 11.12], [4.636, 9.901, 13.947], [9.83, 2.774, 5.638], [2.514, 5.866, 5.763], [5.71, 3.415, 8.111], [2.472, 10.45, 10.209], [9.848, 10.204, 16.742], [7.04, 8.724, 5.937], [6.214, 4.99, 13.191], [7.976, 7.45, 9.842], [8.46, 1.379, 8.119], [5.737, 2.763, 9.604], [0.645, 8.773, 11.085], [4.424, 7.41, 6.683], [8.239, 6.495, 11.151], [5.634, 8.903, 5.133], [5.844, 6.461, 12.776], [1.943, 9.669, 11.525], [9.16, 6.843, 7.476], [8.917, 5.226, 5.426], [3.358, 1.222, 9.752], [7.891, 4.97, 10.784], [3.354, 1.25, 6.615], [6.888, 8.104, 7.459], [3.029, 2.21, 11.055], [7.098, 3.296, 5.842], [4.581, 2.198, 6.103], [8.854, 0.055, 7.269], [0.312, 0.962, 17.038], [7.035, 10.128, 13.215], [1.863, 7.658, 7.56], [7.349, 7.108, 12.373], [5.01, 6.689, 11.37], [5.52, 10.255, 12.632], [8.114, 7.74, 5.191], [9.154, 1.546, 23.852], [6.955, 10.162, 15.204], [8.051, 5.031, 20.191], [6.345, 1.544, 23.902], [9.155, 5.049, 23.85], [0.143, 8.711, 19.537], [1.415, 3.295, 22.091], [3.91, 8.545, 23.853], [2.826, 8.418, 20.02], [0.099, 1.443, 19.902], [1.843, 8.295, 17.992], [10.449, 10.293, 23.479], [0.295, 8.901, 16.738], [4.256, 3.25, 19.756], [3.905, 1.551, 23.848], [5.662, 6.857, 18.248], [7.783, 1.546, 22.38], [8.091, 8.619, 20.198], [3.946, 6.794, 21.894], [5.374, 8.535, 20.041], [9.161, 8.547, 23.853], [8.145, 3.45, 18.155], [2.651, 10.346, 18.237], [3.902, 5.049, 23.854], [6.344, 5.044, 23.904], [3.94, 3.302, 21.894], [6.77, 4.976, 18.404], [5.199, 6.795, 23.479], [6.814, 8.515, 18.527], [2.534, 5.047, 22.378], [9.378, 3.36, 19.739], [9.554, 6.861, 19.683], [4.246, 6.781, 19.817], [6.665, 3.296, 22.09], [10.452, 6.796, 23.475], [0.371, 3.411, 18.296], [5.256, 1.496, 19.931], [8.089, 1.522, 20.174], [8.619, 10.179, 17.959], [9.191, 3.294, 21.896], [1.575, 4.988, 18.731], [1.543, 1.667, 18.552], [7.782, 5.046, 22.379], [4.179, 10.263, 19.706], [9.194, 10.294, 21.895], [1.096, 5.046, 23.901], [2.824, 5.03, 20.296], [9.454, 10.288, 19.887], [1.095, 1.544, 23.906], [6.352, 8.547, 23.905], [6.669, 10.295, 22.087], [5.195, 3.296, 23.477], [8.183, 6.818, 18.235], [4.914, 7.16, 13.936], [6.67, 6.797, 22.093], [5.202, 10.294, 23.478], [1.418, 10.296, 22.091], [3.945, 10.292, 21.896], [0.084, 5.107, 20.123], [9.195, 6.797, 21.893], [5.663, 10.171, 18.175], [2.538, 8.547, 22.379], [2.531, 1.546, 22.38], [2.771, 1.548, 20.248], [5.358, 5.033, 19.967], [1.421, 6.797, 22.085], [0.519, 6.616, 18.126], [10.445, 3.294, 23.479], [8.92, 10.236, 15.407], [7.787, 8.546, 22.38], [1.102, 8.544, 23.902], [2.844, 3.262, 18.24], [9.292, 6.772, 15.626], [4.973, 6.944, 16.177], [8.625, 10.366, 11.05], [6.241, 5.079, 16.215], [6.585, 8.497, 16.292], [3.323, 1.203, 15.608], [3.063, 6.486, 18.146], [6.444, 1.471, 15.789], [6.783, 1.607, 18.279], [4.157, 3.146, 13.492], [6.214, 3.521, 14.622], [2.994, 8.168, 16.172], [0.711, 2.765, 12.724], [5.286, 1.289, 12.177], [5.539, 3.353, 18.156], [2.852, 8.411, 14.017]]}, "structure_after_r2SCAN": {"cell_angstrom": [10.5, 10.5, 29.0], "elements": "Si O Si O O O O O O Si O O Si O O O Si O O O Si O O O Si O O O O O Si O Si Si Si Si Si Si O O O O O Si Si O O O Si O O Si O Si Si O O Si O Si O O O O Si O O O O O Si O O Hf O O O O O O O O Hf Hf O Hf O O Hf O O O O O O O O O Hf Hf Hf Hf Hf Hf Hf O Hf O O O O O Hf Hf Hf Hf O O O Hf O O O Hf O O O Hf O O O O O Hf Hf O O O O Hf O Hf O O Rb Tb Rb O O Rb O O Tb O Tb O Rb O O Tb", "tags": "0010100110000100011111110000010100001110001101101101011001100100011011102112212211121121212121122212121112211112112122112222112222121221121212211111111111111111", "positions_angstrom": [[4.132, 8.754, 5.795], [2.688, 8.373, 5.094], [0.898, 7.08, 11.456], [7.721, 10.191, 6.156], [9.848, 6.614, 11.548], [3.812, 10.216, 6.403], [1.936, 1.716, 5.914], [5.058, 1.247, 9.514], [5.538, 9.275, 10.899], [5.612, 3.394, 6.507], [0.353, 2.418, 8.004], [10.269, 0.332, 6.51], [8.254, 7.881, 8.331], [9.609, 2.916, 10.179], [8.756, 3.938, 7.766], [3.432, 5.638, 8.214], [9.342, 2.672, 8.597], [3.338, 8.369, 11.693], [2.131, 10.191, 12.93], [7.239, 2.553, 10.146], [4.542, 8.012, 10.651], [4.992, 3.511, 10.794], [8.398, 2.972, 12.604], [1.591, 6.454, 10.078], [0.407, 1.832, 6.465], [3.043, 1.366, 8.183], [9.001, 9.326, 8.314], [4.945, 4.82, 6.084], [0.233, 7.231, 5.415], [1.549, 6.802, 12.881], [9.237, 6.753, 5.853], [3.732, 7.918, 9.277], [8.638, 3.799, 6.139], [2.546, 6.866, 8.838], [3.883, 5.871, 6.658], [1.753, 7.31, 5.941], [4.336, 2.517, 11.954], [8.288, 3.399, 11.077], [5.255, 9.537, 13.662], [9.83, 2.774, 5.638], [2.514, 5.866, 5.763], [5.71, 3.415, 8.111], [2.636, 10.292, 10.124], [10.426, 9.677, 15.928], [7.04, 8.724, 5.937], [6.151, 4.733, 12.884], [8.025, 7.446, 9.839], [8.46, 1.379, 8.119], [5.742, 2.731, 9.586], [0.843, 8.704, 11.111], [4.424, 7.41, 6.683], [8.31, 6.488, 11.122], [5.634, 8.903, 5.133], [5.825, 6.208, 12.446], [2.194, 9.547, 11.481], [9.16, 6.843, 7.476], [8.917, 5.226, 5.426], [3.434, 1.129, 9.713], [8.041, 4.958, 10.718], [3.354, 1.25, 6.615], [6.888, 8.104, 7.459], [3.036, 2.041, 11.025], [7.098, 3.296, 5.842], [4.581, 2.198, 6.103], [8.854, 0.055, 7.269], [0.863, 0.475, 16.211], [7.424, 10.085, 12.589], [1.863, 7.658, 7.56], [7.337, 6.95, 12.337], [5.198, 6.576, 10.971], [5.835, 10.146, 12.273], [8.114, 7.74, 5.191], [9.722, 1.002, 23.112], [7.391, 9.666, 14.567], [8.644, 4.515, 19.464], [6.913, 1.0, 23.162], [9.723, 4.504, 23.11], [0.693, 8.199, 18.808], [1.983, 2.751, 21.35], [4.478, 8.0, 23.113], [3.369, 7.852, 19.315], [0.647, 0.904, 19.145], [2.376, 7.776, 17.424], [11.017, 9.749, 22.739], [0.985, 8.43, 15.874], [4.798, 2.726, 19.018], [4.473, 1.007, 23.108], [6.24, 6.308, 17.607], [8.35, 1.001, 21.639], [8.646, 8.093, 19.453], [4.514, 6.25, 21.153], [5.907, 8.02, 19.314], [9.729, 8.002, 23.113], [8.718, 2.918, 17.442], [3.146, 9.849, 17.602], [4.47, 4.504, 23.114], [6.912, 4.5, 23.163], [4.508, 2.758, 21.153], [7.357, 4.455, 17.72], [5.767, 6.251, 22.739], [7.35, 7.975, 17.794], [3.102, 4.502, 21.637], [9.955, 2.822, 19.007], [10.102, 6.313, 18.958], [4.814, 6.214, 19.106], [7.233, 2.751, 21.35], [11.02, 6.251, 22.734], [0.909, 2.883, 17.526], [5.808, 0.972, 19.199], [8.656, 0.97, 19.439], [9.246, 9.617, 17.179], [9.759, 2.75, 21.156], [2.13, 4.449, 17.988], [2.086, 1.14, 17.826], [8.35, 4.501, 21.639], [4.748, 9.746, 18.985], [9.762, 9.75, 21.155], [1.663, 4.502, 23.16], [3.383, 4.472, 19.554], [9.983, 9.757, 19.149], [1.663, 1.0, 23.166], [6.919, 8.002, 23.164], [7.236, 9.75, 21.347], [5.762, 2.751, 22.737], [8.749, 6.29, 17.514], [4.814, 6.861, 13.518], [7.238, 6.252, 21.352], [5.77, 9.749, 22.737], [1.986, 9.752, 21.351], [4.513, 9.748, 21.156], [0.655, 4.558, 19.382], [9.763, 6.252, 21.153], [6.203, 9.644, 17.435], [3.105, 8.002, 21.639], [3.099, 1.002, 21.64], [3.322, 1.064, 19.515], [5.929, 4.475, 19.277], [1.989, 6.253, 21.345], [1.078, 6.105, 17.419], [11.013, 2.75, 22.739], [9.44, 9.695, 14.627], [8.355, 8.001, 21.64], [1.67, 8.0, 23.162], [3.387, 2.722, 17.484], [9.617, 6.356, 14.824], [5.405, 6.365, 15.585], [9.328, 10.546, 10.907], [6.974, 4.649, 15.633], [7.091, 7.935, 15.606], [4.111, 0.86, 15.265], [3.645, 5.876, 17.418], [7.049, 0.974, 15.226], [7.346, 1.089, 17.568], [4.129, 2.969, 13.451], [6.712, 3.108, 14.15], [3.705, 7.845, 15.88], [0.875, 2.109, 13.744], [5.376, 1.207, 12.126], [6.073, 2.842, 17.396], [2.967, 8.197, 13.939]]}, "notes_on_the_results": {"known_limit": "Where our DFT code holds a lanthanide's 4f shell in the core, it uses pslibrary's PAW files with an added f projector. That projector was set by agreement with VASP, so a repeat in VASP isn't wholly independent. "}, "run_times": ["melt and quench of 2 cells with the learned potential PET-MAD, 64 runs (160 atoms): 2,003 to 4,885 s each on 4 vCPUs (AMD EPYC, Intel Xeon).", "r²SCAN relaxation in our DFT code, 125 runs (160 atoms): 117 to 984 s each on 16 vCPUs (AMD EPYC, Intel Xeon).", "HSE06 single point in our DFT code, 4 runs (160 atoms): 508 to 634 s each on 16 vCPUs (AMD EPYC)."]}